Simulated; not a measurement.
{"formula": "BiF5", "space_group": "I4/m", "property": "point defect", "of": {"defect": "O on F's site", "site": ["F", "2b", 0, 0, 0.5]}, "method": {"name": "r²SCAN+rVV10 supercell at one k-point, searched from several starting structures in PBEsol, corrected for its size, and set against HSE06's band edges", "program": "VASP 6.6.1, with our DFT code for the band edges and the permittivity, and pydefect 0.10.1 for the correction", "known_error": "Twenty-four acceptors' levels were 0.26 eV from measured ones on average, and mostly too deep; formation energies were 0.5 eV off for Schottky and Frenkel pairs, nearly all in halides, and a like calculation of neutral oxygen vacancies was 0.8 eV off."}, "notes": ["Charges from +1 to −1 were calculated, in a supercell of 60 atoms whose images lie 9.9 Å apart. There, at one mean-value k-point, away from Γ, VASP relaxed twelve defect structures with PBEsol, and then, with r²SCAN+rVV10, the best at each charge that the defect held. A relaxation stops, often at its first step in the second functional, once it is predicted to gain under 4 meV more in the first or 8 meV in the second, and that gain is counted. One that runs out of steps may have up to 50 meV left. The size correction (after Kumagai and Oba) uses a static permittivity of 4.3 to 12.9 by axis. Of two sites it is on the one that is lowest at a charge of −1, by 0.76 eV in PBEsol. Its other charges were started only there, and on another site its levels may differ.", "The band edges are HSE06's, by our DFT code, 4.1 eV apart. Aligned by the mean electrostatic potential, HSE06's valence-band top lies 1.08 eV below r²SCAN+rVV10's, and its conduction-band bottom 0.39 eV above r²SCAN+rVV10's, whose gap is 2.65 eV with the supercell's settings. These values leave out spin–orbit coupling, which widens the ground state's gap by 0.04 eV. Unless it is said below, a deep level stays put while those edges move, so its depth changes by that edge's shift.", "Each charge's spin was chosen at a k-point that splits degenerate levels, and in PBEsol unless another came close there, so a higher one may be the true one. Only the nearest neighbours are listed, so longer bonds may be left out.", "The remaining notes are on the crystal's structure and ground state.", "The gap of a halide in r²SCAN+rVV10 is typically 25 to 35% too narrow, by our tests."], "caution": "Some of these results are doubtful; see the notes after them.", "values": {"stable_charges": null, "transition_levels": null, "formation_energy_with_fermi_level_at_valence_band_top_eV": null, "formation_energy_with_fermi_level_in_mid_gap_eV": null}, "structure": {"cell": {"a": 6.29, "c": 4.26}, "sites": [["Bi", "2a", 0, 0, 0], ["F", "2b", 0, 0, 0.5], ["F", "8h", 0.1019, 0.2955, 0]], "relaxed_in": "r²SCAN+rVV10", "starting_structure": "a measured one from the Crystallography Open Database"}, "ground_state": {"method": "r²SCAN+rVV10", "program": "our DFT code", "energy_above_hull_meV_per_atom": 0, "magnetic_order": "none"}, "notes_on_the_results": {"notes": ["The defect's levels aren't settled, since at a charge of +1 the whole cell rearranged. Started from the same rearrangement, the perfect supercell gains nothing that matters in PBEsol, so the rearrangement is the defect's own, and reaches too far for this cell.", "The study goes on without counting those runs of the defect, so none of the numbers below is settled. As the Fermi level rises through the gap, the defect's charge goes from +1 to 0, then −1. (+1/0) lies 1.45 eV above the valence-band top and 2.66 eV below the conduction-band bottom. (0/−1) lies 3.05 eV above the valence-band top and 1.07 eV below the conduction-band bottom. A missing state could only deepen the acceptor level.", "At a charge of −1, it has 2 Bi at 2.01 Å, where F had 2 Bi at 2.13 Å, and lies 0.4 Å off the site. At a charge of 0, with one unpaired electron and 82% of the atoms' spin on one O, it has 2 Bi at 2.19 Å and 2 F at 2.34 to 2.47 Å, where F had 2 Bi at 2.13 Å, and lies 0.5 Å off the site. At a charge of +1, with two unpaired electrons and 75% of the atoms' spin on one O, it has 2 F at 2.12 to 2.31 Å and 2 Bi at 2.36 Å, where F had 2 Bi at 2.13 Å, and lies 0.4 Å off the site.", "Formation energy, not settled: 3.93 eV with the Fermi level in mid-gap (2.48 eV at the valence-band top and 2.86 eV at the conduction-band bottom), with chemical potentials, counted from the elements at 0 K, of −1.10 eV for O and −0.60 eV for F, in equilibrium with O₂ gas at 1000 K and 1 bar and solid BiF₃ from the Materials Project. By these energies the crystal can't form from F₂ at 1000 K and 1 bar (−1.09 eV for F), so the growth that needs the least of that gas is taken, whether or not it is the best.", "At a charge of −1 the defect can capture a hole from the valence-band top, which frees 3.05 eV. Its luminescence isn't settled, since its levels aren't, so these numbers are only for information. The atoms then move, by 6.1 amu^½ Å in mass-weighted distance, and give 1.38 eV to phonons, so the emission peaks at 1.67 eV. Of that relaxation, 0.44 eV is the correction for the cell's size, mostly for the ions' polarisation beyond it. The motion and its forces are only those within the cell. By the forces that set off that motion, the phonons' mean energy is 31 meV, and so the Huang–Rhys factor is 45. That makes the band 0.48 eV wide at half its height in the cold, and 0.66 eV at 300 K. The two states' parabolas cross 0.50 eV up, which is the classical barrier to capture without light. Any error in HSE06's gap passes into these energies.", "At a charge of +1 at least one starting structure didn't settle, or rearranged the whole cell, and is left out.", "These further numbers aren't settled. Another state at a charge of +1 isn't counted, since the whole cell rearranged. If it is counted, then by r²SCAN+rVV10's own states, at +1, 0 and −1, (+1/0) lies 1.93 eV above the valence-band top.", "The remaining notes are on the crystal's structure and ground state.", "Its volume ends 8% smaller than in the measured structure from which it began. The calculation leaves out thermal and zero-point expansion.", "Learned potentials relaxed some other structures of this formula and put them higher, and DFT didn't calculate them, so one may still be lower."]}, "run_times": {"this_property": ["Our DFT code, r²SCAN single point, 2 runs (6 atoms): 6 s (108 k-points) and 7 s (500 k-points) on 4 vCPUs (AMD EPYC).", "Our DFT code, r²SCAN single point with band energies, 3 runs (6 atoms): from 6 s (108 k-points, bands at 16 k-points) to 7 s (7×7×7 k-mesh, bands at 4 k-points) on 4 vCPUs (AMD EPYC), summing to 20 s.", "Our DFT code, HSE06 single point with band energies (6 atoms, 6×6×6 k-mesh, bands at 1 k-point): 26 s on 16 vCPUs (AMD EPYC).", "Our DFT code, r²SCAN DFPT Γ-point phonons, permittivity and Born charges with their ground state (6 atoms, 108 k-points, further k-points of its own for the field's response): 26 s on 4 vCPUs (AMD EPYC).", "pydefect, finite-size charge corrections, 13 runs: 3 to 4 s each on 4 vCPUs (AMD EPYC), summing to 40 s.", "Its runs, timed or not, include those on the perfect crystal, and any on an element, but not those behind its hull of competing phases."]}}